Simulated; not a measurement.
{"formula": "HgVTeO6", "space_group": "C2/c", "property": "refractive index and optical absorption", "method": {"name": "r²SCAN by independent particles, moved to HSE06's gap, without excitons, local fields, phonons or spin–orbit coupling", "program": "dft", "known_error": "We have no test on magnets, and in our tests on 54 other crystals with direct gaps over 1.2 eV, it missed the refractive index measured below the gap by 3% on average."}, "notes": ["The onsets share the error of HSE06's gap. In our tests on seven magnetic oxides of Ti or V, HSE06's gap was 0.9 to 2.2 eV wider than the measured one.", "The remaining notes are on the crystal's structure and ground state.", "r²SCAN can choose the wrong magnetic order, or give one to a crystal that really has none."], "caution": "Some of these results are doubtful; see the notes after them.", "structure": {"cell": {"a": 5.091, "b": 9.212, "c": 10.275, "beta": 96.82}, "sites": [["Hg", "4a", 0, 0, 0], ["V", "4e", 0, 0.3034, 0.25], ["Te", "4e", 0, 0.6184, 0.25], ["O", "8f", 0.0996, 0.4554, 0.1463], ["O", "8f", 0.1688, 0.144, 0.138], ["O", "8f", 0.1792, 0.2403, 0.6531]], "relaxed_in": "r²SCAN", "starting_structure": "a calculated one from the Alexandria database"}, "values": {"refractive_index_at_long_wavelengths": 2.07, "electronic_permittivity": 4.31, "refractive_index_at_589_nm": 2.14, "refractive_index_at_589_nm_by_polarisation": {"at 23° from c": 2.0, "at 30° from a": 2.17, "along b": 2.25}, "birefringence_at_long_wavelengths": 0.205, "birefringence_at_589_nm": 0.247, "abbe_number": 19, "onset_of_direct_absorption_at_1_per_μm_eV": 2.99, "onset_above_band_gap_eV": 0.09, "onset_of_direct_absorption_at_10_per_μm_eV": 3.53, "direct_absorption_at_589_nm_per_μm": 0, "efficiency_of_an_ideal_solar_cell_0.5_μm_thick_by_direct_absorption_percent": 4.1}, "ground_state": {"method": "r²SCAN", "program": "dft", "energy_above_hull_meV_per_atom": 28, "magnetic_order": "antiferromagnetic"}, "notes_on_the_results": {"notes": ["Every transition is moved up by 1.97 eV, which makes the least direct gap 2.96 eV, as in HSE06. The band gap in HSE06 is 2.90 eV, and without phonons nothing is absorbed between the two.", "The transition across r²SCAN's least direct gap is forbidden or nearly so: its Kane energy 2|p|²/m is under 0.01 eV. The first transition at that point whose mean Kane energy is 1 eV or more lies 2.78 eV higher.", "Some polarisation reaches 1 per μm at 2.97 eV, and each has done so by 3.38 eV. But they don't all reach it at once until 3.53 eV.", "Up to 10 eV, the mean ε₂, smoothed by 0.1 eV, has peaks of 1.4 at 3.6 eV, 0.99 at 4.3 eV, 4.7 at 6.6 eV and 4.6 at 8.1 eV.", "Sunlight (AM1.5G) offers 2.4 mA/cm² above the band gap of 2.90 eV, of which a film 500 nm thick on a mirror, with no reflection at its front, absorbs 1.7 by direct transitions. With only the radiative loss of a perfect absorber with that gap, a film's efficiency would be 4.1%. That is as uncertain as the absorption near the edge.", "The shift exceeds the gap that it corrects, so the strength of the absorption near the edge is uncertain. Where that absorption is strong, the index is uncertain too, even at long wavelengths. In a magnet one shift for all transitions is crude, and those within an ion's own shell, which colour many such crystals, are missing. If p, d or f levels of Hg and Te form a band edge, spin–orbit coupling mixes them, which can brighten a weak or forbidden transition, though not one that parity forbids, and can shrink the spread between polarisations.", "The remaining notes are on the crystal's structure and ground state.", "The crystal's relaxation began in space group P-31c with 18 atoms in the primitive cell, and didn't keep that symmetry.", "Without a U, the gap in r²SCAN of a compound with moments on an open d shell can be several times too narrow."]}, "run_times": {"this_property": ["HSE06 single point with band energies (36 atoms, 16 k-points, bands at 8 k-points, spin-polarised): 96 s on 32 vCPUs (Intel Xeon).", "r²SCAN single point with independent-particle optics (36 atoms, 128 k-points, 294 bands, k·p interpolation between the k-points, spin-polarised): 2.4 min on 16 vCPUs (AMD EPYC).", "r²SCAN single point with independent-particle optics (36 atoms, 128 k-points, 1 k-point for the optics, 66 empty bands, spin-polarised): 1.7 min on 16 vCPUs (Intel Xeon).", "Together these used 1.9 vCPU-hours."]}}